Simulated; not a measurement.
{"formula": "Cs2OsI2Cl4", "space_group": "I4/mmm", "property": "relaxed structure and formation energy", "method": {"name": "r²SCAN+rVV10", "program": "dft"}, "notes": ["The values with spin–orbit coupling rest on a further run, with no atom moved and the spins started along c. All the others leave it out.", "The hull is built from a list of measured and predicted phases of these elements, in the same method. Most of those were relaxed by a learned potential and then loosely by DFT, which in a few left the potential's cell as it was.", "In our tests the cohesive energies of 22 transition metals missed by 0.4 eV per atom on average, and a compound carries its elements' errors in proportion.", "The formation energy is relative to bcc Cs, hcp Os, solid I₂ and Cl₂ molecules.", "Our list of phases has no other structure of this formula, so none was compared.", "Its gap is called direct or indirect in the zone of the magnetic cell, which is twice as large as the crystal's primitive cell and folds its bands.", "Without a U, the gap in r²SCAN+rVV10 of a compound with moments on an open d shell can be several times too narrow.", "The magnetic orders were compared without spin–orbit coupling, which is strong on Os, and can change which is lowest.", "r²SCAN+rVV10 can choose the wrong magnetic order, or give one to a crystal that really has none."], "caution": "Some of these results are doubtful; see the notes after them.", "structure": {"cell": {"a": 7.795, "c": 9.714}, "sites": [["Cs", "4d", 0, 0.5, 0.25], ["Os", "2a", 0, 0, 0], ["I", "4e", 0, 0, 0.2785], ["Cl", "8h", 0.2126, 0.2126, 0]], "relaxed_in": "r²SCAN+rVV10", "before_relaxation": {"source": "a calculated one from the Alexandria database", "space_group": "I4/mmm", "cell": {"a": 7.98, "c": 10.416}, "sites": [["Cs", "4d", 0, 0.5, 0.25], ["Os", "2a", 0, 0, 0], ["I", "4e", 0, 0, 0.2609], ["Cl", "8h", 0.2089, 0.2089, 0]]}}, "values": {"formation_energy_eV_per_atom": -1.292, "energy_above_hull_meV_per_atom": 28, "cohesive_energy_eV_per_atom": 3.33, "band_gap_eV": 0.27, "gap_is_direct": false, "least_direct_gap_eV": 0.37, "density_g_per_cm3": 4.79, "volume_Å3_per_atom": 32.79, "magnetic_order": "antiferromagnetic", "kind_of_order_is_decided_in_this_method": false, "net_moment_μB_per_formula_unit": 0.0, "formation_energy_with_spin_orbit_eV_per_atom": -1.298, "band_gap_with_spin_orbit_eV": 0.28, "dimensions_of_bonding": 3, "is_polar": false, "nearest_neighbours_Å": {"Os–Cl": 2.34, "Os–I": 2.71, "Cs–Cl": 3.7}, "neighbours": {"Cs": "8 Cl at 3.70 Å and 4 I at 3.91 Å [distorted CsCl₈I₄ cuboctahedron]", "Os": "4 Cl at 2.34 Å and 2 I at 2.71 Å [OsCl₄I₂ octahedron]", "I": "1 Os at 2.71 Å and 4 Cs at 3.91 Å", "Cl": "1 Os at 2.34 Å and 4 Cs at 3.70 Å"}, "lowest_mixture_of_other_formulas": [{"formula": "Cs2OsCl6", "space_group": "I4/mmm", "share_of_atoms": 0.667, "formation_energy_eV_per_atom": -1.555, "structure_is_by_analogy": true}, {"formula": "CsI3", "space_group": "Pnma", "share_of_atoms": 0.296, "formation_energy_eV_per_atom": -0.954, "structure_is_from": "the Materials Project"}, {"formula": "Os", "share_of_atoms": 0.037}], "energy_above_that_mixture_meV_per_atom": 28}, "notes_on_the_results": {"notes": ["DFT reaches this structure both by itself and after a learned potential has taken the relaxation's first steps. No distortion of lower symmetry was looked for, except any that an order of spins or orbitals brings, so the crystal may be unstable against one.", "The magnetic order is undecided, since the lowest states are too close to rank with confidence. The spins lie 7.3 Å or more apart and hardly couple, so they would be paramagnetic at all but the lowest temperatures.", "The starting structure's symmetry leaves electrons in a partly filled degenerate level, so strains that split it were tried too, and led to this state.", "A distortion to a lower symmetry strains the crystal by up to 0.3%, which is averaged out in the structure that is given.", "Spin–orbit coupling changes the gap by at most a third, and on average narrows the direct gaps by under a third of the least one, so the bands are taken not to be inverted by it.", "By the formula's charges, its Os has four 5d electrons, and in an octahedron spin–orbit coupling usually leaves such an ion with no moment (J = 0). So the real crystal may well have no moments on Os, and no order of them. In our tests K₂OsBr₆ and Ba₂YIrO₆ kept their moments even with the coupling, though both are really non-magnetic (Warzanowski et al., doi:10.1103/PhysRevB.108.125120, 2023; and Hammerath et al., arXiv:1707.06027, 2017)."], "on_the_method": {"known_error": "On compounds with a large volume per atom in our tests, it missed measured formation enthalpies by 0.06 eV per atom and volumes by 1.7% on average. Its competing phases and elements may have used any of our builds. Put on one zero, their energies agreed within 0.13 meV per atom in nine of ten, but about one magnetic run in fifty ended in another state."}}, "run_times": {"relaxation_and_ground_state": ["The learned potential PET-MAD, first guess at the structure, which DFT may not use (9 atoms): 9 s on 4 vCPUs (Intel Xeon).", "r²SCAN+rVV10 single point, 8 runs (9 atoms): from 10 s (3×3×3 k-mesh, spin-polarised) to 34 s (108 k-points, spin-polarised, light settings) on 4 vCPUs (Intel Xeon), summing to 2.4 min.", "r²SCAN+rVV10 single point, 9 runs (spin-polarised): from 9 s (9 atoms, 128 k-points, light settings) to 51 s (36 atoms, 32 k-points) on 16 vCPUs (Intel Xeon), summing to 3.2 min.", "r²SCAN+rVV10 relaxation, 9 runs (spin-polarised): from 13 s (9 atoms, 75 k-points, 2 steps) to 60 s (18 atoms, 72 k-points, 6 steps) on 16 vCPUs (Intel Xeon), summing to 4.9 min.", "r²SCAN+rVV10 single point, 5 runs (9 atoms, spin-polarised): from 32 s to 53 s (both of those: 128 k-points, light settings) on 4 vCPUs (Intel Xeon), summing to 3.7 min.", "r²SCAN+rVV10 single point, 2 runs (18 atoms, 54 k-points, spin-polarised, light settings): 17 to 21 s each on 16 vCPUs (Intel Xeon).", "r²SCAN+rVV10 single point with band energies, 3 runs (18 atoms, spin-polarised): from 17 s (24 k-points, bands at 11 k-points) to 1.8 min (72 k-points, bands at 76 k-points) on 16 vCPUs (Intel Xeon), summing to 2.8 min.", "r²SCAN+rVV10+SOC single point with band energies, 2 runs (18 atoms, 24 k-points): 76 s (bands at 11 k-points) and 97 s (with a search for the band edges over many further k-points) on 16 vCPUs (Intel Xeon).", "Together these used 4.3 vCPU-hours."]}}